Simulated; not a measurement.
{"material": "amorphous Zr₀.₈Ga₀.₂O₁.₉ on monolayer MoS₂", "family": "amorphous insulators on monolayer channels", "design": {"channel": "MoS2", "host": "Zr", "guest": "Ga", "share": 0.2, "nitrogen": 0}, "what": "one periodic stack of amorphous Zr₀.₈Ga₀.₂O₁.₉ and monolayer MoS₂, with two interfaces", "formula": "Ga8Mo12Zr32H8O80S24", "method": "A stack is periodic, with one perfect trigonal prismatic sheet of 12 formula units between the two faces of a film of the insulator. The film was melted and quenched alone by the learned potential PET-MAD, with every mass set to 25 u, and four hydrogens on each face, which extra anions balance (two H₂O in an oxide). Restraints kept it within 21 Å, the anions apart, and each hydrogen on an anion near its face. That potential, with D3's dispersion, laid the sheet on the film and set the stack's height. Then r²SCAN+rVV10 relaxed its atoms for up to about eight steps at Γ, and r²SCAN at one other k-point lined up the sheet and the film's middle by the potentials at their atoms. The insulator's edges are medians over 6 cells of the glass alone, which PET-MAD quenched and r²SCAN relaxed. They are from PBE0 with 1/ε∞ of exact exchange, in one snapshot of PET-MAD's zero-point and 300 K vibrations. The sheet is cut from the 2H crystal, as r²SCAN+rVV10 relaxes that. Its edges are the free sheet's in HSE06, each moved as spin–orbit coupling moves r²SCAN's. The code is our DFT code, but for the crystal, the spin–orbit shifts and the glass's ε∞, which are VASP's.", "check_against_measurements": {"summary": "This method failed its check, against 20 barriers for holes by photoemission on MoS₂ and WS₂ of one or more layers. A change of insulator was 1.31 eV off (root mean square), where 0.5 was allowed and predicting no change gives 1.28. The values were 1.0 eV off, and the worst, one each of TiO₂ and ZnO, 2.5 eV. Three changes of channel on silica were 0.95 eV off, against 0.57. Six conduction edges by internal photoemission were from 0.4 eV too low to 1.4 eV too high. These figures are from before hydrogen was tethered to the anions in the melt. The channel's gap, which the barrier for electrons subtracts, is unchecked, as are the density, the permittivity and the bonds.", "properties": {}}, "caveats": ["The barriers rest on the dipoles of the film's faces, which the potential and the assumed amount of hydrogen set, and the standard errors leave that out. The potential feels no long-range field, and nothing keeps a film unpolarised. So a stack's barriers are for the film's middle, between faces whose own can differ by 2 eV. An insulator that is grown on a sheet may meet it quite differently, and its screening of the sheet's gap isn't included.", "A stack has a gap if r²SCAN gives it over 0.3 eV at its one k-point. The others are averaged in, and the mean is unsound if they are the majority.", "By our own rule, a cell is partly crystallised if its cations' strongest Bragg peak is over half a perfect crystal's. Glassy ones have 0.15 to 0.4 of it, and some lie between.", "The hybrid's gaps of these glasses can miss those of real films by about 2 eV either way. Silica's is 9.9 eV against a measured 8.9 (Afanas'ev and Stesmans, 2000).", "The quick quench leaves defects in some films, such as molecules of water, or silicon with under four anions."], "against_photoemission": "This very pair wasn't compared. In the check's ZrO₂ on monolayer MoS₂, the barrier for holes is 1.51 eV below one group's measured value. In the check's ZrO₂ on multilayer MoS₂, the barrier for holes is 0.23 eV above one group's measured value. Those two groups' measurements conflict by about 1.7 eV, once the calculated change with thickness is allowed for. This design may miss by another amount.", "this_stack": {"electron_barrier_ev": 1.822, "hole_barrier_ev": 1.623, "r2scan_gap_at_one_k_point_ev": 2.089}, "mean_of_all_stacks": {"electron_barrier_ev": 1.73, "hole_barrier_ev": 1.715, "percent_with_a_gap": 100.0}, "partly_crystallised": false, "strongest_bragg_peak_of_the_cations": 0.242, "closest_pair_across_without_hydrogen": {"atoms": "S–O", "angstrom": 2.94}, "hydrogens_on_no_anion": 0, "oxygens_with_two_or_more_hydrogens": 1, "quench_ps": 15.0, "structure_from_learned_potential": {"lattice_angstrom": [[11.0, 0.0, 0.0], [-5.5, 9.526, 0.0], [0.0, 0.0, 24.12]], "sites_fractional": [["Mo", 0.1576, 0.6562, 0.0751], ["S", 0.8266, 0.3251, 0.0111], ["S", 0.8247, 0.3234, 0.1403], ["Mo", 0.3239, 0.9898, 0.0746], ["S", 0.9909, 0.6562, 0.0118], ["S", 0.9928, 0.6584, 0.1401], ["Mo", 0.1581, 0.1575, 0.0748], ["S", 0.8269, 0.8259, 0.0102], ["S", 0.8247, 0.8254, 0.1392], ["Mo", 0.3248, 0.4906, 0.0745], ["S", 0.9923, 0.1587, 0.0105], ["S", 0.9924, 0.1575, 0.1396], ["Mo", 0.492, 0.8255, 0.0736], ["S", 0.1571, 0.4897, 0.0108], ["S", 0.1596, 0.4911, 0.1397], ["Mo", 0.4911, 0.3242, 0.0746], ["S", 0.1575, 0.9912, 0.0108], ["S", 0.1593, 0.9922, 0.1397], ["Mo", 0.6593, 0.66, 0.074], ["S", 0.3248, 0.3238, 0.0099], ["S", 0.3245, 0.3235, 0.1387], ["Mo", 0.8261, 0.9919, 0.0747], ["S", 0.4919, 0.6579, 0.0093], ["S", 0.4922, 0.661, 0.1376], ["Mo", 0.6593, 0.1573, 0.0747], ["S", 0.3228, 0.8223, 0.0103], ["S", 0.3246, 0.8232, 0.1384], ["Mo", 0.8258, 0.4909, 0.0759], ["S", 0.4923, 0.1574, 0.0102], ["S", 0.4913, 0.1569, 0.1384], ["Mo", 0.9921, 0.8248, 0.0754], ["S", 0.66, 0.4916, 0.0106], ["S", 0.6572, 0.4935, 0.1384], ["Mo", 0.9921, 0.3237, 0.0756], ["S", 0.6605, 0.9925, 0.0098], ["S", 0.6579, 0.9905, 0.1389], ["O", 0.4702, 0.5137, 0.4768], ["O", 0.6104, 0.9516, 0.6143], ["O", 0.2272, 0.1818, 0.3597], ["Zr", 0.5775, 0.6167, 0.5492], ["O", 0.699, 0.5397, 0.7819], ["Zr", 0.7046, 0.9068, 0.8081], ["O", 0.9962, 0.7789, 0.6358], ["Ga", 0.0749, 0.551, 0.3631], ["Zr", 0.7291, 0.9063, 0.3312], ["O", 0.3963, 0.2702, 0.6619], ["O", 0.7405, 0.5987, 0.4372], ["Zr", 0.232, 0.8937, 0.5047], ["O", 0.1595, 0.6994, 0.3157], ["O", 0.977, 0.2947, 0.6463], ["O", 0.7483, 0.0868, 0.28], ["Zr", 0.6474, 0.34, 0.7768], ["Zr", 0.9532, 0.2651, 0.7361], ["Ga", 0.6017, 0.3318, 0.6374], ["Zr", 0.3591, 0.1335, 0.3967], ["Ga", 0.9181, 0.5799, 0.6299], ["O", 0.9626, 0.6112, 0.8382], ["O", 0.9077, 0.1153, 0.3675], ["Zr", 0.8978, 0.8569, 0.594], ["Zr", 0.6176, 0.5062, 0.2728], ["O", 0.5894, 0.2271, 0.7011], ["Zr", 0.7711, 0.9807, 0.4876], ["O", 0.9401, 0.8339, 0.3742], ["O", 0.3364, 0.9225, 0.4057], ["Ga", 0.3804, 0.1171, 0.7144], ["O", 0.4529, 0.5022, 0.2387], ["O", 0.6293, 0.243, 0.5805], ["O", 0.9093, 0.9903, 0.656], ["O", 0.1835, 0.9907, 0.7074], ["O", 0.6031, 0.3284, 0.2451], ["O", 0.6087, 0.2456, 0.8485], ["O", 0.7956, 0.8272, 0.7485], ["O", 0.8862, 0.9053, 0.2807], ["O", 0.226, 0.7405, 0.7466], ["O", 0.7355, 0.2811, 0.3411], ["O", 0.9627, 0.0137, 0.4529], ["O", 0.9297, 0.0462, 0.5558], ["O", 0.7766, 0.7828, 0.5176], ["Zr", 0.5438, 0.9766, 0.695], ["O", 0.4461, 0.108, 0.3268], ["Zr", 0.3349, 0.3628, 0.7279], ["O", 0.3537, 0.506, 0.7912], ["O", 0.8223, 0.6322, 0.2605], ["O", 0.4197, 0.2634, 0.7682], ["O", 0.3021, 0.728, 0.491], ["Zr", 0.7096, 0.6447, 0.7064], ["O", 0.3732, 0.7636, 0.6578], ["O", 0.5078, 0.5596, 0.7095], ["O", 0.113, 0.4733, 0.5435], ["O", 0.0456, 0.8967, 0.5306], ["O", 0.5707, 0.4428, 0.3555], ["O", 0.8853, 0.0901, 0.7848], ["O", 0.5966, 0.9625, 0.8593], ["O", 0.9448, 0.7115, 0.7392], ["Ga", 0.1488, 0.4132, 0.6115], ["O", 0.1732, 0.926, 0.2895], ["Zr", 0.473, 0.8552, 0.4343], ["Zr", 0.1256, 0.1242, 0.5154], ["O", 0.4488, 0.0242, 0.7663], ["O", 0.9122, 0.5632, 0.363], ["Zr", 0.631, 0.1834, 0.5055], ["O", 0.809, 0.369, 0.4652], ["O", 0.6268, 0.6936, 0.3202], ["O", 0.3883, 0.9973, 0.6582], ["Zr", 0.279, 0.517, 0.4798], ["O", 0.7474, 0.4964, 0.6663], ["Zr", 0.5989, 0.1575, 0.2706], ["Zr", 0.5723, 0.6128, 0.4005], ["O", 0.5389, 0.2513, 0.4407], ["Zr", 0.478, 0.0422, 0.8471], ["O", 0.292, 0.1179, 0.5501], ["Zr", 0.9895, 0.5236, 0.4989], ["Zr", 0.332, 0.6382, 0.727], ["O", 0.1151, 0.4614, 0.7598], ["O", 0.0325, 0.9387, 0.8105], ["Zr", 0.3482, 0.8887, 0.3142], ["Zr", 0.4213, 0.8102, 0.5726], ["O", 0.7551, 0.1112, 0.6972], ["Zr", 0.9771, 0.751, 0.3105], ["O", 0.3015, 0.9645, 0.8926], ["Zr", 0.8817, 0.7403, 0.8224], ["O", 0.1072, 0.4988, 0.4296], ["O", 0.846, 0.3688, 0.759], ["O", 0.1246, 0.2164, 0.7305], ["O", 0.2074, 0.0365, 0.4535], ["O", 0.6935, 0.8318, 0.4136], ["O", 0.5335, 0.8243, 0.7494], ["Zr", 0.1925, 0.8181, 0.6689], ["Ga", 0.867, 0.229, 0.3276], ["O", 0.6573, 0.0476, 0.4427], ["O", 0.2042, 0.2982, 0.5724], ["Ga", 0.3574, 0.2802, 0.589], ["O", 0.0068, 0.814, 0.9046], ["Zr", 0.0116, 0.9968, 0.7376], ["Zr", 0.7216, 0.4143, 0.3988], ["O", 0.7376, 0.7857, 0.8554], ["O", 0.7829, 0.1435, 0.5353], ["O", 0.4554, 0.9648, 0.2457], ["O", 0.1663, 0.2866, 0.4584], ["O", 0.2677, 0.4735, 0.6705], ["O", 0.5726, 0.8248, 0.5108], ["O", 0.0641, 0.589, 0.6667], ["Zr", 0.0148, 0.5795, 0.7648], ["Zr", 0.8239, 0.104, 0.618], ["O", 0.2302, 0.8108, 0.5807], ["Zr", 0.9182, 0.7944, 0.4549], ["O", 0.7029, 0.7079, 0.6207], ["O", 0.8847, 0.5528, 0.5572], ["O", 0.3991, 0.6403, 0.4105], ["O", 0.0387, 0.3951, 0.3148], ["O", 0.3918, 0.606, 0.5635], ["O", 0.0542, 0.7194, 0.465], ["O", 0.5206, 0.8798, 0.3455], ["O", 0.4504, 0.985, 0.513], ["Ga", 0.0776, 0.159, 0.3985], ["O", 0.5363, 0.4301, 0.5799], ["H", 0.1812, 0.0176, 0.289], ["H", 0.4365, 0.5797, 0.2417], ["H", 0.0566, 0.425, 0.2765], ["H", 0.8726, 0.9044, 0.2411], ["H", 0.2699, 0.4702, 0.8135], ["H", 0.0219, 0.7354, 0.9103], ["H", 0.295, 0.9259, 0.929], ["H", 0.099, 0.8896, 0.8924]]}, "structure_after_r2scan": {"lattice_angstrom": [[11.0, 0.0, 0.0], [-5.5, 9.526, 0.0], [0.0, 0.0, 24.12]], "sites_fractional": [["Mo", 0.1306, 0.6521, 0.0776], ["S", 0.7981, 0.3206, 0.0136], ["S", 0.798, 0.3186, 0.1434], ["Mo", 0.2974, 0.9863, 0.0775], ["S", 0.9627, 0.6508, 0.0137], ["S", 0.9665, 0.6542, 0.1429], ["Mo", 0.1316, 0.1536, 0.0774], ["S", 0.7993, 0.8202, 0.0121], ["S", 0.7982, 0.8211, 0.1417], ["Mo", 0.2983, 0.4867, 0.0775], ["S", 0.9655, 0.1546, 0.0125], ["S", 0.9645, 0.1522, 0.1423], ["Mo", 0.4649, 0.8211, 0.0765], ["S", 0.1307, 0.4854, 0.013], ["S", 0.132, 0.4864, 0.1428], ["Mo", 0.4645, 0.3205, 0.0781], ["S", 0.1311, 0.9869, 0.013], ["S", 0.1312, 0.9867, 0.1425], ["Mo", 0.6316, 0.6548, 0.077], ["S", 0.2988, 0.3203, 0.0127], ["S", 0.2969, 0.3195, 0.1424], ["Mo", 0.7986, 0.9872, 0.0767], ["S", 0.4645, 0.6533, 0.012], ["S", 0.4649, 0.6565, 0.141], ["Mo", 0.6314, 0.1532, 0.0778], ["S", 0.2962, 0.8189, 0.0128], ["S", 0.2975, 0.819, 0.1417], ["Mo", 0.7979, 0.4864, 0.0789], ["S", 0.4651, 0.1541, 0.0131], ["S", 0.4631, 0.1521, 0.142], ["Mo", 0.9649, 0.8197, 0.0775], ["S", 0.6321, 0.4866, 0.0133], ["S", 0.6311, 0.4899, 0.1421], ["Mo", 0.9646, 0.3194, 0.078], ["S", 0.632, 0.9883, 0.0119], ["S", 0.6321, 0.9855, 0.1415], ["O", 0.4779, 0.5165, 0.4766], ["O", 0.6195, 0.9539, 0.6132], ["O", 0.2314, 0.1787, 0.3581], ["Zr", 0.5849, 0.6196, 0.5487], ["O", 0.7079, 0.5418, 0.7809], ["Zr", 0.7139, 0.9096, 0.8067], ["O", 0.0052, 0.782, 0.6355], ["Ga", 0.0827, 0.5524, 0.3627], ["Zr", 0.734, 0.9068, 0.3303], ["O", 0.4034, 0.2723, 0.6615], ["O", 0.7464, 0.5998, 0.4352], ["Zr", 0.2401, 0.8945, 0.504], ["O", 0.1665, 0.6986, 0.3143], ["O", 0.9865, 0.2959, 0.6452], ["O", 0.753, 0.0865, 0.2789], ["Zr", 0.6572, 0.342, 0.7754], ["Zr", 0.9619, 0.2668, 0.7348], ["Ga", 0.6106, 0.3353, 0.6357], ["Zr", 0.3663, 0.1352, 0.3957], ["Ga", 0.9269, 0.5829, 0.6289], ["O", 0.9741, 0.614, 0.8374], ["O", 0.9129, 0.1145, 0.3667], ["Zr", 0.9065, 0.8583, 0.5928], ["Zr", 0.617, 0.5045, 0.2714], ["O", 0.599, 0.2308, 0.6994], ["Zr", 0.7793, 0.9822, 0.4862], ["O", 0.9467, 0.8329, 0.3738], ["O", 0.3436, 0.923, 0.405], ["Ga", 0.391, 0.1198, 0.7128], ["O", 0.4454, 0.4987, 0.2421], ["O", 0.6412, 0.248, 0.5791], ["O", 0.9212, 0.9938, 0.6547], ["O", 0.1939, 0.9929, 0.7067], ["O", 0.6056, 0.328, 0.2449], ["O", 0.6192, 0.2459, 0.8466], ["O", 0.805, 0.8296, 0.7469], ["O", 0.8919, 0.9047, 0.2802], ["O", 0.2346, 0.7426, 0.7455], ["O", 0.7432, 0.2828, 0.3399], ["O", 0.9713, 0.0136, 0.4518], ["O", 0.9368, 0.0469, 0.5546], ["O", 0.784, 0.7823, 0.5166], ["Zr", 0.5533, 0.9782, 0.694], ["O", 0.4545, 0.108, 0.3269], ["Zr", 0.3441, 0.3637, 0.7282], ["O", 0.3603, 0.508, 0.7909], ["O", 0.8219, 0.6297, 0.2614], ["O", 0.4295, 0.2651, 0.7677], ["O", 0.3106, 0.7304, 0.4906], ["Zr", 0.7172, 0.6471, 0.7054], ["O", 0.3823, 0.7656, 0.657], ["O", 0.5153, 0.5611, 0.7092], ["O", 0.1197, 0.4753, 0.5429], ["O", 0.0532, 0.8979, 0.5294], ["O", 0.5748, 0.4424, 0.3546], ["O", 0.8948, 0.0926, 0.7838], ["O", 0.6038, 0.9636, 0.8575], ["O", 0.9536, 0.713, 0.7384], ["Ga", 0.158, 0.4169, 0.6107], ["O", 0.1797, 0.9277, 0.2914], ["Zr", 0.4804, 0.8562, 0.4339], ["Zr", 0.1337, 0.1253, 0.5147], ["O", 0.459, 0.0262, 0.7649], ["O", 0.9203, 0.5648, 0.3625], ["Zr", 0.6395, 0.1854, 0.5041], ["O", 0.8155, 0.3716, 0.464], ["O", 0.6325, 0.695, 0.3195], ["O", 0.3981, 0.9991, 0.6568], ["Zr", 0.2861, 0.5178, 0.4795], ["O", 0.7561, 0.4996, 0.6654], ["Zr", 0.6045, 0.158, 0.2702], ["Zr", 0.5779, 0.6138, 0.3993], ["O", 0.5466, 0.2526, 0.4397], ["Zr", 0.4852, 0.043, 0.8461], ["O", 0.297, 0.1181, 0.5512], ["Zr", 0.9962, 0.5245, 0.4982], ["Zr", 0.3414, 0.6395, 0.7258], ["O", 0.124, 0.4632, 0.7587], ["O", 0.0411, 0.9398, 0.8093], ["Zr", 0.3537, 0.8878, 0.3138], ["Zr", 0.4295, 0.8134, 0.572], ["O", 0.7642, 0.1126, 0.6959], ["Zr", 0.9812, 0.7508, 0.3097], ["O", 0.3117, 0.9676, 0.8935], ["Zr", 0.8906, 0.7417, 0.8211], ["O", 0.1145, 0.5001, 0.4294], ["O", 0.8558, 0.3721, 0.7574], ["O", 0.1336, 0.2184, 0.7293], ["O", 0.2191, 0.0402, 0.4537], ["O", 0.6982, 0.8333, 0.4125], ["O", 0.5426, 0.826, 0.7482], ["Zr", 0.2015, 0.8202, 0.6682], ["Ga", 0.8732, 0.2286, 0.3264], ["O", 0.6649, 0.0492, 0.4419], ["O", 0.2122, 0.3019, 0.5706], ["Ga", 0.3642, 0.2826, 0.5886], ["O", 0.0145, 0.8092, 0.9049], ["Zr", 0.0215, 0.9994, 0.7363], ["Zr", 0.7277, 0.4159, 0.3975], ["O", 0.7492, 0.7907, 0.8543], ["O", 0.7932, 0.1468, 0.5336], ["O", 0.4605, 0.9655, 0.245], ["O", 0.1746, 0.2871, 0.4571], ["O", 0.2771, 0.4749, 0.6696], ["O", 0.5812, 0.8263, 0.5102], ["O", 0.0722, 0.5902, 0.6658], ["Zr", 0.0254, 0.5821, 0.7636], ["Zr", 0.8327, 0.1061, 0.6164], ["O", 0.2379, 0.8122, 0.58], ["Zr", 0.9252, 0.7935, 0.4544], ["O", 0.7114, 0.7107, 0.62], ["O", 0.8933, 0.5592, 0.556], ["O", 0.4049, 0.6408, 0.4102], ["O", 0.0462, 0.3945, 0.3153], ["O", 0.3986, 0.6083, 0.5632], ["O", 0.0618, 0.7201, 0.464], ["O", 0.5267, 0.8803, 0.3449], ["O", 0.459, 0.9871, 0.5125], ["Ga", 0.0833, 0.1583, 0.3974], ["O", 0.5436, 0.4322, 0.5794], ["H", 0.1875, 0.0196, 0.2918], ["H", 0.4292, 0.5766, 0.2444], ["H", 0.0772, 0.4223, 0.2775], ["H", 0.8792, 0.9031, 0.2405], ["H", 0.2758, 0.4715, 0.813], ["H", 0.0352, 0.733, 0.9018], ["H", 0.3005, 0.9176, 0.9277], ["H", 0.1031, 0.8927, 0.8947]]}, "definitions": "The barrier for holes is the channel's valence edge less the insulator's, and that for electrons is the insulator's conduction edge less the channel's. By our own rule, the glass's valence edge passes over one filled level for every 20 anions, which in oxides usually puts it 0.2 to 0.7 eV under the highest, and with nitrogen can put it further. Its conduction edge passes over up to as many empty levels that are spread over fewer than ten atoms.", "run_times": ["r²SCAN and HSE06 on the channel in our DFT code, 2 runs (3 to 12 atoms): 8 to 30 s each on 16 vCPUs (AMD EPYC, Intel Xeon).", "melt, quench and vibrations of the glass with PET-MAD, 6 runs (116 atoms): 1,118 to 2,377 s each on 4 vCPUs (AMD EPYC, Intel Xeon).", "r²SCAN relaxation of the glass in our DFT code, 6 runs (116 atoms): 289 to 874 s each on 16 vCPUs (AMD EPYC, Intel Xeon).", "levels of the glass in our DFT code, once with HSE06 and twice with dielectric-dependent PBE0, 6 runs (116 atoms): 383 to 644 s each on 16 vCPUs (AMD EPYC, Intel Xeon).", "melt and quench of the film with PET-MAD, 16 runs (128 atoms): 2,256 to 2,701 s each on 4 vCPUs (AMD EPYC).", "relaxation of the sheet on the film with PET-MAD and D3, 16 runs (164 atoms): 298 to 764 s each on 4 vCPUs (AMD EPYC).", "r²SCAN+rVV10 relaxation of the stack in our DFT code, 16 runs (164 atoms): 52 to 127 s each on 16 vCPUs (AMD EPYC)."]}